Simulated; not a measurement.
{"formula": "SrYAgS3", "space_group": "Cmcm", "property": "electric field gradients and quadrupole couplings", "method": {"name": "r²SCAN", "program": "dft", "known_error": "In our tests on 74 crystals, 83 quadrupole couplings of various elements lay typically 10% from the measured ones, and within 25% four times in five, though small ones can be far off."}, "notes": ["The gradients are for atoms at rest. Vzz is the tensor's principal value of largest size. A coupling is the size of eQVzz/h, for the isotope's tabulated quadrupole moment Q (Stone, IAEA, INDC(NDS)-0833, 2021). A site's number counts its element's sites in the structure's order.", "The remaining notes are on the crystal's structure and ground state.", "r²SCAN puts Cu's and Ag's filled d levels too high, so such a compound's gap is typically 0.6 to 1.1 eV too narrow, and can close."], "caution": "Some of these results are doubtful; see the notes after them.", "values": {"sites": {"Ag": {"Vzz_1e21_V_per_m2": 3.68, "asymmetry": 0.5}, "Sr": {"Vzz_1e21_V_per_m2": -2.02, "asymmetry": 0.96, "isotope": "87Sr", "quadrupole_coupling_size_MHz": 14.9, "highest_NQR_line_MHz": 2.29}, "Y": {"Vzz_1e21_V_per_m2": 3.34, "asymmetry": 0.3}, "S1": {"Vzz_1e21_V_per_m2": -3.63, "asymmetry": 0.26, "Vzz_axis": "along c", "isotope": "33S", "quadrupole_coupling_size_MHz": 6.09, "highest_NQR_line_MHz": 3.08}, "S2": {"Vzz_1e21_V_per_m2": 4.89, "asymmetry": 0.16, "Vzz_axis": "towards a neighbouring Ag", "isotope": "33S", "quadrupole_coupling_size_MHz": 8.21, "highest_NQR_line_MHz": 4.12}}}, "structure": {"cell": {"a": 4.043, "b": 13.286, "c": 10.312}, "sites": [["Ag", "4c", 0, 0.4731, 0.25], ["Sr", "4c", 0, 0.7509, 0.25], ["Y", "4a", 0, 0, 0], ["S", "4c", 0, 0.0874, 0.25], ["S", "8f", 0, 0.3619, 0.0562]], "relaxed_in": "r²SCAN", "starting_structure": "a calculated one from the Open Quantum Materials Database"}, "ground_state": {"method": "r²SCAN", "program": "dft", "energy_above_hull_meV_per_atom": 29, "magnetic_order": "none"}, "notes_on_the_results": {"notes": ["By Löwdin's projections, S1's p orbital along the axis of Vzz holds 1.65 electrons, and the two across it 1.61 each on average; S2's p orbital along the axis of Vzz holds 1.57 electrons, and the two across it 1.64 each on average. These counts move charge from anions to cations, so they compare only between sites with like neighbours, and to about 0.03 electron. In our tests an imbalance of under 0.2 electron followed the gradient poorly.", "Where the asymmetry is near 1, Vzz's sign and axis say little.", "The remaining notes are on the crystal's structure and ground state.", "Another structure of this formula, one from OQMD in space group C2/m, lies 26 meV per atom below the crystal."]}, "run_times": {"this_property": ["r²SCAN single point with electric field gradients (12 atoms, 162 k-points): 14 s on 4 vCPUs (AMD EPYC).", "r²SCAN single point (12 atoms, 162 k-points): 21 s on 4 vCPUs (AMD EPYC).", "Together these used 2.3 vCPU-minutes."]}}